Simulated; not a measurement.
{"subject": "Si with Mg on 1.56% of the Si sites (7.7×10²⁰ cm⁻³)", "series": ["Dopants on 1.56% of the Si sites of Si (7.7×10²⁰ cm⁻³)", "Mg in Si"], "host": {"name": "Si", "space_group": "Fd-3m", "conventional_vectors_ang": {"a": [5.444, 0.0, 0.0], "b": [0.0, 5.444, 0.0], "c": [0.0, 0.0, 5.444]}, "about": "Its lattice was relaxed beforehand in our DFT code, with r²SCAN.", "conduction_edge_at": "0.83 of the way from Γ to X", "valence_edge_at": "Γ"}, "cell": {"about": "One neutral dopant in a periodic cell with the undoped lattice, so the dopants form an ordered array, all of them substitutional, with no pairs, clusters or compensating defects. It doesn't show whether so much can be dissolved, or how much of it would be active in a real sample. In particular, one neutral dopant can't form a negative DX centre by taking another's electron.", "formula": "Si63Mg", "nearest_dopants_apart_ang": 10.9, "vectors_ang": [[10.889, 0.0, 0.0], [0.0, 10.889, 0.0], [0.0, 0.0, 10.889]]}, "structure": {"method": "r²SCAN in VASP 6.6.1 (our patched build), on a k-mesh of 3×3×3, through Γ, with our own optimiser. PBEsol first relaxed 6 starts with no symmetry in a cell of 64 atoms: the dopant on its site, with its neighbours moved out or in, with a bond broken in either of two ways, and shaken. r²SCAN then relaxed the lowest few there, each with the symmetry that it nearly had, and the best once more with no symmetry and a bond stretched. A form with less symmetry is taken only if it's lower by about 0.03 eV. In r²SCAN, a dopant whose valence differs from the replaced atom's began with a moment, and unless one is given lost it, or was lower without it. A hybrid's own relaxation, which wasn't run, might trap a carrier that this leaves free.", "site": "Si site, beside 4 Si", "point_group": "-43m", "keeps_the_site's_symmetry": true, "dopant's_move_ang": 0.0, "bonds_ang": ["Si 2.550", "Si 2.550", "Si 2.550", "Si 2.550"], "the_replaced_atom's_bonds_ang": ["Si 2.357", "Si 2.357", "Si 2.357", "Si 2.357"], "atoms_near_the_dopant_ang": ["Mg 0.000 0.000 0.000", "Si -1.472 -1.472 -1.472", "Si -1.472 1.472 1.472", "Si 1.472 -1.472 1.472", "Si 1.472 1.472 -1.472", "Si 0.000 -2.742 2.742", "Si 0.000 2.743 2.742", "Si 0.000 2.743 -2.743", "Si 0.000 -2.742 -2.743", "Si 2.743 0.000 2.742", "Si 2.743 0.000 -2.743", "Si 2.743 2.743 0.000", "Si 2.743 -2.742 0.000", "Si -2.743 0.000 2.742", "Si -2.743 0.000 -2.743", "Si -2.743 2.743 0.000", "Si -2.743 -2.742 0.000"]}, "lattice_strain": {"method": "r²SCAN in VASP 6.6.1 (our patched build): the doped cell's stress, less the undoped cell's and corrected for the plane waves' cutoff and the forces left on its atoms, over the host's stiffness. This is the strain that would free the cell, to first order, averaged over the dopant's orientations. It includes the free carriers' own effect. The bands below are at the undoped lattice, and the gap's further change is the undoped host's under this strain, in r²SCAN.", "known_error": "Against measured lattices, for 17 dopants in Si, Ge, diamond, GaAs, GaSb and two oxides, the median error in the strain over the dopants' density was 0.25 Å³, or 9%, with every sign right, which passed our check. In those oxides, Nb's in SrTiO₃ was 1% too large, and Sn's in In₂O₃ 37% too small. It has no layered host.", "mean_linear_strain_percent": 0.292, "linear_strain_over_the_dopants'_density_ang3": 3.77, "gap's_further_change_eV": 0.015}, "bands": {"method": "Each method is a self-consistent run in VASP 6.6.1 (our patched build) on the structure above, with a Gaussian smearing of 0.08 eV and no spin–orbit coupling. Our own script unfolds its orbitals by projecting them on the host's Bloch states. A doped cell's band edge is where most of the weight of the host's edge state has gone, so the dopant's own states may lie in the gap beyond it. Where the dopant splits degenerate states, an edge or valley is the mean of those that fold onto one k-point of the cell. Changes are from the same cell with no dopant, and an edge's own shift is against the mean potential at the cores of the host's atoms beyond the dopant's neighbours. A share on an atom is that of the weight within all the atoms' spheres. Carriers count as free where over half of their orbital (or 35%, if that gives a whole number of them) lies on the host's few states nearest the edge, or nearly all on its nearest dozen, and the edge itself holds some. Two filled orbitals that share one such state evenly count as one. The plane waves reach 330 eV, with the PAW files Mg_GW and Si_GW. Levels are from the doped cell's valence edge, and their ranges are over the k-points that were run. The dopant's own are the states with over a quarter of their weight on it, within the energies that were looked at. For these levels, an edge that isn't well defined is taken as the undoped cell's, aligned by the potential at the cores, or, in a cell with no free carriers or partly filled band, as its lowest empty level, if that is higher.", "known_error": "Which of a dopant's carriers are bound, and its own levels, weren't checked against measurements, and one dopant in a cell can't be a mixture of charge states. Mo on 6.25% of In₂O₃'s In sites has no free electrons here in HSE06, though measured Mo-doped films have 2 to 5×10²⁰ cm⁻³. In our tests on F in ZnO and Al in Si, a cutoff of 620 eV with finer grids moved the meta-GGAs' change of gap, Fermi level and mass by at most 1%. For Al in 54 atoms of Si, a finer k-mesh moved HSE06's by 3%, 1% and under 1%. The array's shape matters. For 147 dopants in two shapes of cell, scaled to one concentration, r²SCAN's change of gap differed by a median of 0.012 eV (28% of it), and for one in ten by over 0.04 eV, or more than its own size.", "HSE06, a screened hybrid": {"k_mesh": "2×2×2, shifted off Γ", "spin": "It was started with a moment, and the array's moments are all parallel. An edge's level is the two spins' mean.", "outcome": "The dopant mixes so strongly with the host's valence band that its holes are neither clearly free nor clearly bound, so they are given no number, Fermi level or mass.", "moment_bohr_magnetons": {"cell": 2.0, "in_the_dopant's_sphere": 0.06, "in_its_neighbours'": 0.42}, "undoped_gap_eV": 1.142, "conduction_edge": {"shift_eV": 0.063, "weight_kept_percent": 96, "on_the_dopant_percent": 0.6, "minority_spin_over_majority_eV": 0.017}, "valence_edge": {"note": "It isn't well defined, since the dopant spreads its weight over levels that lie well apart.", "split_in_the_minority_spin_between": [{"shift_eV": -0.33, "weight_percent": 56}, {"shift_eV": 0.734, "weight_percent": 42}]}, "gap_between_the_cell's_filled_and_empty_bands_at_the_k_points_run_eV": -0.299, "impurity_bands_in_the_gap": [{"spin": "minority", "mean_eV": 0.61, "range_eV": [0.43, 0.73], "filled_percent": 0, "on_the_dopant_percent": 6, "on_its_neighbours_percent": 38, "can_hold_electrons": 2}], "energies_looked_at_eV": [-0.9, 3.2], "notes": ["The cell's own gap is negative, as its filled and empty bands overlap."]}, "r²SCAN, a meta-GGA": {"k_mesh": "6×6×6, shifted off Γ", "spin": "It was started with a moment, and the array's moments are all parallel. An edge's level is the two spins' mean.", "outcome": "The dopant mixes so strongly with the host's valence band that its holes are neither clearly free nor clearly bound, so they are given no number, Fermi level or mass.", "moment_bohr_magnetons": {"cell": 1.84, "in_the_dopant's_sphere": 0.05, "in_its_neighbours'": 0.36}, "undoped_gap_eV": 0.779, "conduction_edge": {"shift_eV": 0.068, "weight_kept_percent": 96, "on_the_dopant_percent": 0.6, "minority_spin_over_majority_eV": 0.021}, "valence_edge": {"note": "It isn't well defined, since the dopant spreads its weight over levels that lie well apart.", "split_in_the_minority_spin_between": [{"shift_eV": -0.367, "weight_percent": 47}, {"shift_eV": 0.502, "weight_percent": 51}]}, "impurity_bands_in_the_gap": [{"spin": "minority", "mean_eV": 0.32, "range_eV": [0.18, 0.5], "filled_percent": 7, "on_the_dopant_percent": 6, "on_its_neighbours_percent": 35, "can_hold_electrons": 2}], "energies_looked_at_eV": [-1.0, 2.5]}, "TASK, a meta-GGA made for band gaps": {"k_mesh": "6×6×6, shifted off Γ", "spin": "It was started with a moment, and the array's moments are all parallel. An edge's level is the two spins' mean.", "outcome": "The dopant mixes so strongly with the host's valence band that its holes are neither clearly free nor clearly bound, so they are given no number, Fermi level or mass.", "moment_bohr_magnetons": {"cell": 1.76, "in_the_dopant's_sphere": 0.05, "in_its_neighbours'": 0.37}, "undoped_gap_eV": 1.024, "conduction_edge": {"shift_eV": 0.074, "weight_kept_percent": 96, "on_the_dopant_percent": 0.4, "minority_spin_over_majority_eV": 0.026}, "valence_edge": {"note": "It isn't well defined, since the dopant spreads its weight over levels that lie well apart.", "split_in_the_minority_spin_between": [{"shift_eV": -0.432, "weight_percent": 42}, {"shift_eV": 0.504, "weight_percent": 55}]}, "impurity_bands_in_the_gap": [{"spin": "minority", "mean_eV": 0.29, "range_eV": [0.16, 0.5], "filled_percent": 9, "on_the_dopant_percent": 5, "on_its_neighbours_percent": 36, "can_hold_electrons": 2}], "energies_looked_at_eV": [-0.9, 2.9]}, "LAK, a meta-GGA made for gaps and bonding": {"k_mesh": "6×6×6, shifted off Γ", "spin": "It was started with a moment, and the array's moments are all parallel. An edge's level is the two spins' mean.", "outcome": "The dopant mixes so strongly with the host's valence band that its holes are neither clearly free nor clearly bound, so they are given no number, Fermi level or mass.", "moment_bohr_magnetons": {"cell": 1.96, "in_the_dopant's_sphere": 0.06, "in_its_neighbours'": 0.42}, "undoped_gap_eV": 1.137, "conduction_edge": {"shift_eV": 0.067, "weight_kept_percent": 96, "on_the_dopant_percent": 0.5, "minority_spin_over_majority_eV": 0.021}, "valence_edge": {"note": "It isn't well defined, since the dopant spreads its weight over levels that lie well apart.", "split_in_the_minority_spin_between": [{"shift_eV": -0.344, "weight_percent": 51}, {"shift_eV": 0.564, "weight_percent": 47}]}, "gap_between_the_cell's_filled_and_empty_bands_at_the_k_points_run_eV": -0.281, "impurity_bands_in_the_gap": [{"spin": "majority", "mean_eV": 0.05, "range_eV": [-0.09, 0.24], "filled_percent": 99, "on_the_dopant_percent": 4, "on_its_neighbours_percent": 28, "can_hold_electrons": 1}, {"spin": "minority", "mean_eV": 0.4, "range_eV": [0.28, 0.56], "filled_percent": 5, "on_the_dopant_percent": 6, "on_its_neighbours_percent": 38, "can_hold_electrons": 2}], "energies_looked_at_eV": [-1.0, 2.8], "notes": ["The cell's own gap is negative, as its filled and empty bands overlap."]}}, "run_times": ["PBEsol relaxation of a doped cell in VASP, 6 runs (64 atoms): 275 to 480 s each on 8 vCPUs (Intel Xeon).", "r²SCAN relaxation of a doped cell in VASP (64 atoms): 146 s on 16 vCPUs (Intel Xeon).", "r²SCAN relaxation of a doped cell in VASP (64 atoms): 1,186 s on 32 vCPUs (Intel Xeon).", "r²SCAN stress of the doped cell in VASP (64 atoms): 1,209 s on 16 vCPUs (AMD EPYC).", "r²SCAN stress of the undoped cell in VASP (64 atoms): 514 s on 16 vCPUs (AMD EPYC).", "r²SCAN bands of the doped cell in VASP (64 atoms): 615 s on 32 vCPUs (AMD EPYC).", "r²SCAN bands of the undoped cell in VASP (64 atoms): 351 s on 32 vCPUs (AMD EPYC).", "TASK bands of the doped cell in VASP (64 atoms): 643 s on 32 vCPUs (AMD EPYC).", "TASK bands of the undoped cell in VASP (64 atoms): 495 s on 16 vCPUs (AMD EPYC).", "TASK bands of the undoped cell with carriers in a uniform background in VASP (64 atoms): 505 s on 16 vCPUs (AMD EPYC).", "LAK bands of the doped cell in VASP (64 atoms): 538 s on 32 vCPUs (Intel Xeon).", "LAK bands of the undoped cell in VASP (64 atoms): 577 s on 32 vCPUs (AMD EPYC).", "HSE06 bands of the doped cell in VASP (64 atoms): 2,295 s on 32 vCPUs (Intel Xeon).", "HSE06 bands of the undoped cell in VASP (64 atoms): 1,573 s on 32 vCPUs (AMD EPYC)."]}